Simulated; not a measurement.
{"formula": "K2Na2NpS4", "space_group": "C2/m", "property": "electric field gradients and quadrupole couplings", "method": {"name": "r²SCAN+rVV10", "program": "dft", "known_error": "In our tests on 74 crystals, none a known magnet or with a U, 83 quadrupole couplings lay typically 10% from the measured ones, but small ones can be far off, and in four salts with nearly degenerate d orbitals Fe's Mössbauer splittings were mostly 1.6 to 3 times too large."}, "notes": ["The gradients are for atoms at rest. Vzz is the tensor's principal value of largest size. A coupling is the size of eQVzz/h, for the isotope's tabulated quadrupole moment Q (Stone, IAEA, INDC(NDS)-0833, 2021). A site's number counts its element's sites in the structure's order.", "Spin–orbit coupling is left out, which can move the gradients at and beside Np. In our tests it moved some heavy elements' by next to nothing, and Bi's in Bi₂Se₃ by over half.", "The gradients are those of the magnetic state, whose order, uneven filling of the orbitals or slight distortion can give a site a gradient or an asymmetry that the structure's symmetry forbids. Where it makes a site's atoms differ, the largest is given. An NQR line leaves out the hyperfine field of that order, which would split it.", "The remaining notes are on the crystal's structure and ground state.", "A partly filled 5f shell has several states in r²SCAN, and a calculation can end in one that is up to 0.1 eV per atom above the lowest, with another gap and another ranking of the magnetic orders.", "The ground state's moments on neptunium are the spins alone, without the orbital moments that spin–orbit coupling brings. The real moments on neptunium, and their order, may be quite different, or they may vanish.", "r²SCAN puts the filled 5f levels of neptunium too high and the empty ones too low, so the real gap may be much wider than r²SCAN's.", "With spin–orbit coupling a gap in r²SCAN+rVV10 is usually too narrow, so it needn't be nearer the real one than the gap without.", "r²SCAN+rVV10 can choose the wrong magnetic order, or give one to a crystal that really has none."], "caution": "Some of these results are doubtful; see the notes after them.", "structure": {"cell": {"a": 14.66, "b": 4.217, "c": 10.437, "beta": 127.42}, "sites": [["K", "4i", 0.1769, 0, 0.7948], ["Na", "4i", 0.3518, 0, 0.6184], ["Np", "2a", 0, 0, 0], ["S", "4i", 0.2096, 0, 0.2855], ["S", "4i", 0.4333, 0, 0.101]], "relaxed_in": "r²SCAN+rVV10", "starting_structure": "a calculated one from the Alexandria database"}, "values": {"sites": {"K": {"Vzz_1e21_V_per_m2": 2.7, "asymmetry": 0.42, "isotope": "39K", "quadrupole_coupling_size_MHz": 3.94, "highest_NQR_line_MHz": 2.03}, "Na": {"Vzz_1e21_V_per_m2": -0.87, "asymmetry": 0.87, "Vzz_axis": "towards a neighbouring S", "isotope": "23Na", "quadrupole_coupling_size_MHz": 2.2, "highest_NQR_line_MHz": 1.23}, "Np": {"Vzz_1e21_V_per_m2": null}, "S1": {"Vzz_1e21_V_per_m2": 2.27, "asymmetry": 0.91, "isotope": "33S", "quadrupole_coupling_size_MHz": 3.8, "highest_NQR_line_MHz": 2.15}, "S2": {"Vzz_1e21_V_per_m2": -2.24, "asymmetry": 0.63, "isotope": "33S", "quadrupole_coupling_size_MHz": 3.76, "highest_NQR_line_MHz": 2.0}}}, "ground_state": {"method": "r²SCAN+rVV10", "program": "dft", "energy_above_hull_meV_per_atom": 60, "magnetic_order": "antiferromagnetic"}, "notes_on_the_results": {"notes": ["In 10²¹ V/m², Vzz comes out as +17.2 (asymmetry 0.23) at Np. That isn't given as a value, since the f shell may be partly filled, and this calculation can't be relied on for which of its orbitals are filled.", "Where the asymmetry is near 1, Vzz's sign and axis say little."]}, "run_times": {"this_property": ["r²SCAN+rVV10 single point with electric field gradients (18 atoms, 96 k-points, spin-polarised): 7.7 min on 16 vCPUs (Intel Xeon)."]}}